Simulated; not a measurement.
{"formula": "Rb2TeBr6", "space_group": "I4/m", "property": "electronic permittivity and Born charges", "method": {"name": "HSE06 perturbation theory, with the ions held, on the structure from r²SCAN+rVV10", "program": "dft", "known_error": "In our tests of HSE06 on 19 crystals without moments, the electronic permittivity was typically 2% from the measured one, and at worst 35% too low."}, "notes": ["Those differ slightly, which adds to the error of any difference between the runs, and can by itself fail a check.", "The indices and the reflectance, at normal incidence, hold well below the gap and above the vibrations, and the polarisability is by Clausius and Mossotti's relation. A single permittivity is a mean over directions, and the single index and the reflectance follow from the mean electronic permittivity. The principal indices are listed lowest first, and the birefringence is their spread.", "Tensors have x along a and y in the plane of a and b, and a Born tensor is that of the atom at its site's listed position, with a row for each direction of the field. An element's sites are numbered in the structure's order.", "The structure's stability wasn't tested in HSE06.", "The values leave out spin–orbit coupling.", "The remaining notes are on the crystal's structure and ground state.", "The gap of a halide in r²SCAN+rVV10 is typically 25 to 35% too narrow, by our tests."], "caution": "Some of these results are doubtful; see the notes after them.", "values": {"electronic_permittivity": 3.91, "refractive_index": 1.98, "principal_refractive_indices": [1.971, 1.98, 1.98], "birefringence": 0.009, "reflectance_below_the_gap": 0.108, "electronic_polarisability_Å3_per_formula_unit": 36.0, "electronic_permittivity_tensor": [[3.92, 0, 0], [0, 3.92, 0], [0, 0, 3.89]], "born_charges_e": [{"site": "Rb", "mean": 1.28, "tensor": [[1.26, 0.05, 0], [-0.05, 1.26, 0], [0, 0, 1.31]]}, {"site": "Te", "mean": 4.64, "tensor": [[4.68, 0.12, 0], [-0.12, 4.68, 0], [0, 0, 4.56]]}, {"site": "Br1", "mean": -1.18, "tensor": [[-0.51, -0.01, 0], [0.01, -0.51, 0], [0, 0, -2.52]]}, {"site": "Br2", "mean": -1.21, "tensor": [[-1.31, -1.06, 0], [-0.95, -1.79, 0], [0, 0, -0.53]]}]}, "structure": {"cell": {"a": 7.484, "c": 10.95}, "sites": [["Rb", "4d", 0, 0.5, 0.25], ["Te", "2a", 0, 0, 0], ["Br", "4e", 0, 0, 0.248], ["Br", "8h", 0.2205, 0.287, 0]], "relaxed_in": "r²SCAN+rVV10", "starting_structure": "a calculated one from the Materials Project"}, "ground_state": {"method": "r²SCAN+rVV10", "program": "dft", "energy_above_hull_meV_per_atom": 0, "magnetic_order": "none"}, "notes_on_the_results": {"notes": ["The field's k-mesh was a little too coarse. So HSE06's response is corrected by two thirds of the change that r²SCAN shows from that mesh to a converged one, since HSE06's electronic permittivity changed by about that share in our tests. Uncorrected, the mean electronic permittivity is 3.82."]}, "run_times": {"this_property": ["HSE06 single point (9 atoms, 16 k-points): 7 s on 16 vCPUs (AMD EPYC).", "HSE06 DFPT permittivity and Born charges with their ground state (9 atoms, 16 k-points): 7.2 min on 16 vCPUs (AMD EPYC).", "r²SCAN DFPT permittivity and Born charges with their ground state (9 atoms, 16 k-points): 71 s on 4 vCPUs (AMD EPYC).", "r²SCAN DFPT permittivity and Born charges with their ground state (9 atoms, 4×4×4 k-mesh, further k-points of its own for the field's response): 14 s on 16 vCPUs (AMD EPYC).", "Together these used 2.1 vCPU-hours."]}}